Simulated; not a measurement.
{"formula": "YS", "space_group": "Fm-3m", "property": "the elastic constants, and the bulk, shear and Young's moduli", "method": {"name": "small strains, starting from the crystal as relaxed in revPBE+D3", "program": "our DFT code", "run_in": "revPBE+D3", "as_run": ["Our DFT code strained the relaxed crystal, in revPBE+D3."], "in_general": "The cell is strained slightly along each independent direction, its atoms are relaxed, and the elastic constants are read from the stresses, in the ground state's own method and magnetic order. The moduli are Hill's means for a dense polycrystal at 0 K. They say how a perfect crystal gives at first, and nothing of when it yields or breaks. Our DFT code, VASP or ABINIT gives the forces and stresses, and our own scripts fit the constants to them. Outside our DFT code they also relax the atoms, and they correct VASP's stress for its cutoff."}, "notes": ["Our DFT code strained the relaxed crystal, in revPBE+D3."], "caution": "Some of these results are doubtful; see the notes after them.", "structure": {"cell": {"a": 5.441}, "sites": [["Y", "4a", 0, 0, 0], ["S", "4b", 0.5, 0.5, 0.5]], "relaxed_in": "revPBE+D3", "starting_structure": "a measured one from the Crystallography Open Database"}, "values": {"bulk_modulus_in_GPa": 104, "shear_modulus_in_GPa": 48, "Young's_modulus_in_GPa": 126}, "notes_on_the_results": {"notes": ["Elastic constants in GPa (atoms relaxed under strains of about 2%): C₁₁ = 272, C₁₂ = 19.8, C₄₄ = 22.1.", "A polycrystal, by Hill's mean: bulk modulus 104 GPa, shear modulus 48.3 GPa, Young's modulus 126 GPa, Poisson's ratio 0.30. The crystal is so anisotropic that the mean is only a rough guide, since Reuss's and Voigt's bounds put the shear modulus between 33.0 and 63.6 GPa."]}, "run_times": {"this_calculation": ["Our DFT code, revPBE+D3 relaxation in a fixed cell for the elastic constants, 2 runs (2 atoms, 21×21×21 k-mesh, 1 step): 2 s each on 16 vCPUs (AMD EPYC)."]}}